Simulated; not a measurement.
{"formula": "FeBrO2", "space_group": "P2/c", "property": "altermagnetism and spin splitting", "method": {"name": "r²SCAN+U (U = 2.5 eV on Fe)", "program": "dft", "known_error": "Its classing of a given order agreed with a second analysis for all 137 antiferromagnets in our tests, so it is as sure as the calculated order and structure."}, "notes": ["The remaining notes are on the crystal's structure and ground state.", "The crystal's structure is within 0.1 Å of space group C2/m.", "In our tests on oxides, the gap in r²SCAN with a U missed measured ones by 0.5 eV on average, and was about as often too wide as too narrow.", "r²SCAN+U can choose the wrong magnetic order, or give one to a crystal that really has none."], "values": {"is_altermagnet": false, "largest_spin_moment_within_a_sphere_μB": 4.0}, "structure": {"cell": {"a": 6.418, "b": 3.264, "c": 5.567, "beta": 114.56}, "sites": [["Fe", "2e", 0, 0.2461, 0.25], ["Br", "2f", 0.5, 0.2511, 0.25], ["O", "4g", 0.1584, 0.253, 0.9885]], "relaxed_in": "r²SCAN+U (U = 2.5 eV on Fe)", "starting_structure": "a calculated one from the Alexandria database"}, "ground_state": {"method": "r²SCAN+U", "program": "dft", "energy_above_hull_meV_per_atom": 258, "magnetic_order": "antiferromagnetic"}, "notes_on_the_results": {"notes": ["In the calculated order, spins are parallel out to 3.21 Å, and opposed in all of the Fe–Fe pairs at 3.24 Å and in all at 3.26 Å. The real crystal's pattern can be another.", "It isn't an altermagnet, since a translation takes one spin's atoms to the other's, which makes the two spins' bands the same at every k-point. None of the orders that were searched is one.", "The remaining notes are on the crystal's structure and ground state.", "The crystal's relaxation began in space group R-3m with 4 atoms in the primitive cell, and didn't keep that symmetry."]}}